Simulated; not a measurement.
{"formula": "CuP3O9", "space_group": "P2_12_12_1", "property": "band gap", "method": {"name": "HSE06, without phonons or spin–orbit coupling", "program": "dft", "known_error": "In our tests on nine magnetic oxides of copper, HSE06's gap was always wider than the measured one, by 1.4 eV on average."}, "notes": ["The remaining notes are on the crystal's structure and ground state.", "r²SCAN can choose the wrong magnetic order, or give one to a crystal that really has none."], "caution": "The crystal's structure or ground state is in some doubt; see the notes after the results.", "structure": {"cell": {"a": 8.318, "b": 8.291, "c": 8.839}, "sites": [["Cu", "4a", 0.1524, 0.1258, 0.1149], ["P", "4a", 0.021, 0.3155, 0.8328], ["P", "4a", 0.187, 0.469, 0.306], ["P", "4a", 0.2003, 0.8201, 0.9212], ["O", "4a", 0.0415, 0.7662, 0.8319], ["O", "4a", 0.0786, 0.6041, 0.3499], ["O", "4a", 0.1161, 0.8824, 0.5776], ["O", "4a", 0.1118, 0.1777, 0.8996], ["O", "4a", 0.1394, 0.4556, 0.7824], ["O", "4a", 0.1516, 0.3659, 0.1702], ["O", "4a", 0.1552, 0.8885, 0.0716], ["O", "4a", 0.1919, 0.0788, 0.324], ["O", "4a", 0.219, 0.3526, 0.4492]], "relaxed_in": "r²SCAN", "starting_structure": "a calculated one from the Materials Project"}, "values": {"band_gap_eV": 2.31, "gap_type": "direct", "valence_top_at": "Γ", "conduction_bottom_at": "Γ", "least_direct_gap_eV": 2.31}, "ground_state": {"method": "r²SCAN", "program": "dft", "energy_above_hull_meV_per_atom": 31, "band_gap_eV": 1.0, "magnetic_order": "ferromagnetic", "kind_of_order_is_decided_in_this_method": false}, "notes_on_the_results": {"notes": ["Both edges belong to the minority spin.", "The remaining notes are on the crystal's structure and ground state.", "The magnetic order is undecided, since the lowest states are too close to rank with confidence.", "The gap depends on the order: in r²SCAN and on the same k-points, another state, with opposed spins and no net moment, has a gap that is 0.10 eV wider."]}, "run_times": {"this_property": ["HSE06 single point with band energies (52 atoms, 3×3×3 k-mesh, bands at 7 k-points, spin-polarised): 3.0 min on 32 vCPUs (Intel Xeon)."]}}